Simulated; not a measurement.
{"material": "P2₁/c Co₂Al₉(101) on P6₄22 TaSi₂(0001)", "family": "joints between two conductors", "design": {"substrate": "TaSi2", "film": "Co2Al9", "fit": 1}, "method": "One abrupt interface between two stoichiometric slabs in vacuum, at 0 K, with the film strained to the substrate. Indices are on the axes of each space group's standard setting. Each crystal was relaxed beforehand in r²SCAN+rVV10 in VASP. The learned potential PET-MAD ranked its faces and endings, and with D3 chose the arrangement, and but for magnetic metals and some other magnets set the film's thinning and inner displacements and each slab's far face, which DFT holds as they are. r²SCAN+rVV10 in our DFT code (PAW, 480 eV, dipole correction) relaxed up to 6 Å on each side of the interface, and the same atoms of each slab alone, for up to three pairs of endings. The values are those of the pair with the highest work of separation less the cost of its two cuts, which is the potential's less what the bare slabs gain in DFT. That pair's bare film is then compared, by its shape, with a table, made once beforehand, of the substrates that this library's calculations relaxed for the same cut of its face. Here the most like of them lies clearly above the lowest in a cell that tiles this one, of those with no more paired anions. So the film is also started from that lowest slab, strained to fit, and relaxed and run in the same way as the search's. It ends 0.28 J/m² lower, so the work of separation, the film's bare levels and the contact potential are that film's.", "check_against_measurements": {"summary": "The works were compared with published values for 30 pairs. The 6 pairs of solid elements, whose values rest on estimated surface energies, were 0.27 J/m² off (root mean square), but the 24 of a metal on a carbide, nitride or boride, mostly measured as liquid drops and then raised by 28% (the median by which the solid metals' calculated surface energies exceed their liquids' measured surface tensions), were 1.3 J/m² too high on average, and their differences hardly beat predicting none (1.15 against 1.26 J/m²). The work functions of 41 faces, nearly all of elements, were 0.31 eV off, and 0.11 eV too low on average. Works between other compounds, and the distance, are unchecked. About a fifth of the library was added after this comparison: most of its magnets, ordered alloys and semimetals, every crystal of over 24 atoms, and those with Pr, Nd or a noble gas.", "properties": {"work of separation": {"bar": "missed, with an error in a change of 1.18 J/m², against a bar of 0.45 and 1.44 for predicting no change", "least_change_taken_as_resolved": "1.45 J/m²"}, "contact potential": {"bar": "missed, with an error in a change of 0.41 eV, against a bar of 0.30 and 0.82 for predicting no change", "least_change_taken_as_resolved": "0.45 eV"}}}, "warnings": ["Nothing tests how far the two crystals would react in time, or whether this interface could be grown. Other faces, endings or oxygen contents can give very different values."], "caution": "Some of these results are doubtful; see the notes after them.", "substrate": {"formula": "TaSi2", "space_group": "P6_422", "lattice_lengths_A": [4.767, 4.767, 6.553], "face": "(0001)", "cells_in_the_ending": 1, "outer_planes_before_relaxing": "TaSi₂, TaSi₂ at 2.2 Å", "on_the_relaxed_bare_face": "each element's outermost atom lies at a depth of 0.0 Å for Si and 0.2 Å for Ta", "bare_work_function_eV": 4.26}, "film": {"formula": "Co2Al9", "space_group": "P2_1/c", "lattice_lengths_A": [6.127, 6.216, 8.448], "face": "(101)", "cells_in_the_ending": 1, "outer_planes_before_relaxing": "Co, Al at 0.5 Å, CoAl at 1.0 Å, Al₂ at 1.3 Å", "on_the_relaxed_bare_face": "each element's outermost atom lies at a depth of 0.0 Å for Al and 0.4 Å for Co", "note": "The lattice lengths are the unstrained crystal's, and the bare levels the strained film's.", "bare_work_function_eV": 4.32}, "fit": "2 cells of Co₂Al₉(101) on 7 of TaSi₂(0001), with [010] along [5-4-10], in 137.8 Å² and 236 atoms; the film is strained by +1.5% and +0.4% in the plane and −0.6% along its normal", "values": {"work_of_separation_J_per_m2": 3.17, "shortest_distance_across_A": 2.14, "contact_potential_eV": 0.06}, "standard_errors": {"work_of_separation_J_per_m2": 0.04, "shortest_distance_across_A": 0.01, "contact_potential_eV": 0.05}, "definitions": {"work_of_separation_J_per_m2": "The energy to part the interface into two relaxed slabs, with the film still strained.", "shortest_distance_across_A": "The shortest distance between an atom of the substrate and one of the film.", "contact_potential_eV": "The film's work function less the substrate's, on the bare faces that join.", "standard_errors": "Rough allowances for tied endings or joined cells, a field in a slab, charge in r²SCAN's bands or a semimetal's gap on the k-mesh. They aren't statistical, and leave out the method's own error."}, "search": ["the learned potential PET-MAD, with D3's dispersion, relaxed 96 placings of 3 pairs of endings, and has a work of separation of 3.58 J/m² for this one, against its own bare slabs", "TaSi₂ ends, before relaxing and in one cell of its face, in TaSi₂, TaSi₂ at 2.2 Å", "Co₂Al₉ ends, before relaxing and in one cell of its face, in Co, Al at 0.5 Å, CoAl at 1.0 Å, Al₂ at 1.3 Å"], "other_endings": ["with Co₂Al₉ ending in CoAl, Al₂ at 0.4 Å, Al₂ at 0.7 Å, Al₂ at 1.1 Å, the search's own cells rank 0.07 J/m² behind in the same DFT, and that pair was taken no further", "with Co₂Al₉ ending in Al, CoAl at 0.5 Å, Al₂ at 0.8 Å, Al₂ at 1.2 Å, the search's own cells rank 0.15 J/m² behind in the same DFT, and that pair was taken no further", "another pair of endings ties with the first, in this ranking or in the potential's alone, so its values could have come first"], "bonding": "shortest distance across 2.14 Å (Co–Si, the film's atom first); contacts within 1.17 times their covalent radii and 0.7 Å of both atoms' shortest: Co–Si 5.1 per nm² at 2.14–2.71 Å, Co–Ta 4.4 per nm² at 2.41–3.32 Å, Al–Si 9.4 per nm² at 2.47–2.68 Å, Al–Ta 10.9 per nm² at 2.72–3.31 Å", "structure": {"cell_A": [[-2.384, 12.386, 0.0], [-9.534, -8.257, 0.0], [0.0, 0.0, 38.4]], "symbols": "Ta Si Si Ta Si Si Ta Si Si Ta Si Si Ta Si Si Ta Si Si Ta Si Si Ta Si Si Ta Si Si Ta Si Si Ta Si Si Ta Si Si Ta Si Si Ta Si Si Ta Si Si Ta Si Si Ta Si Si Ta Si Si Ta Si Si Ta Si Si Ta Si Si Ta Si Si Ta Si Si Ta Si Si Ta Si Si Ta Si Si Ta Si Si Ta Si Si Ta Si Si Ta Si Si Ta Si Si Ta Si Si Ta Si Si Ta Si Si Ta Si Si Ta Si Si Ta Si Si Ta Si Si Ta Si Si Ta Si Si Ta Si Si Ta Si Si Al Al Al Al Al Al Al Al Co Al Co Al Al Al Al Al Al Al Al Co Al Co Al Al Al Al Al Al Al Al Co Al Co Al Al Al Al Al Al Al Al Co Al Co Al Al Al Al Al Al Al Al Co Al Co Al Al Al Al Al Al Al Al Co Al Co Al Al Al Al Al Al Al Al Co Al Co Al Al Al Al Al Al Al Al Co Al Co Al Al Al Al Al Al Al Al Co Al Co Al Al Al Al Al Al Al Al Co Al Co", "substrate_atoms": 126, "positions_from_the_learned_potential_A": [[-5.96, -2.06, 7.53], [-8.38, -0.73, 7.42], [-5.93, 8.99, 7.42], [-4.77, -4.13, 9.63], [-4.76, -1.31, 9.63], [-7.15, -2.82, 9.63], [-3.58, -2.06, 11.79], [-5.91, -0.66, 11.79], [-6.01, -3.46, 11.8], [-5.96, -2.07, 13.98], [-8.42, -0.67, 13.97], [-5.92, 8.91, 13.97], [-4.76, -4.12, 16.18], [-4.77, -1.3, 16.12], [-7.16, -2.81, 16.19], [-3.51, -2.08, 18.22], [-5.91, -0.65, 18.3], [-5.85, -3.27, 18.45], [-8.34, 2.06, 7.53], [-10.76, 3.4, 7.42], [-5.93, 0.73, 7.42], [-7.15, 0.0, 9.63], [-7.15, 2.82, 9.63], [-9.54, 1.31, 9.63], [-5.96, 2.06, 11.79], [-8.29, 3.47, 11.79], [-8.39, 0.67, 11.8], [-8.34, 2.06, 13.97], [-10.75, 3.49, 13.95], [-5.91, 0.66, 13.95], [-7.15, -0.01, 16.08], [-7.17, 2.85, 16.14], [-9.53, 1.29, 16.12], [-5.98, 2.06, 18.23], [-8.3, 3.54, 18.37], [-8.4, 0.63, 18.23], [-3.57, 2.06, 7.53], [-6.0, 3.4, 7.42], [-1.16, 0.73, 7.42], [-2.38, 0.0, 9.63], [-2.38, 2.82, 9.63], [-4.77, 1.31, 9.63], [-1.19, 2.06, 11.79], [-3.52, 3.47, 11.79], [-3.63, 0.67, 11.8], [-3.58, 2.06, 13.97], [-6.02, 3.48, 13.97], [-1.12, 0.67, 13.95], [-2.39, 0.01, 16.07], [-2.39, 2.81, 16.13], [-4.8, 1.32, 16.1], [-1.27, 1.98, 18.31], [-3.63, 3.42, 18.38], [-3.68, 0.69, 18.24], [-5.96, 6.19, 7.53], [-6.0, -4.85, 7.42], [-3.54, 4.86, 7.42], [-4.77, 4.13, 9.63], [-4.76, 6.95, 9.63], [-7.15, 5.44, 9.63], [-3.58, 6.19, 11.79], [-5.91, 7.59, 11.79], [-6.01, 4.79, 11.8], [-5.96, 6.19, 13.98], [-6.01, -4.78, 13.99], [-3.53, 4.78, 13.97], [-4.79, 4.12, 16.13], [-4.74, 6.91, 16.17], [-7.17, 5.47, 16.2], [-3.6, 6.16, 18.39], [-5.9, 7.46, 18.33], [-6.0, 4.86, 18.41], [-8.34, -6.19, 7.53], [-1.23, 3.4, 7.42], [-8.31, 4.86, 7.42], [-9.54, 4.13, 9.63], [-7.15, -5.44, 9.63], [-9.54, -6.95, 9.63], [-8.34, 6.19, 11.79], [-8.29, -4.79, 11.79], [-10.78, 4.79, 11.8], [-8.33, -6.19, 13.99], [-1.26, 3.47, 13.97], [-8.28, 4.8, 13.98], [-9.53, 4.16, 16.14], [-7.13, -5.41, 16.2], [-9.55, -6.94, 16.15], [-8.35, 6.28, 18.42], [-8.46, -4.91, 18.34], [-10.67, 4.98, 18.32], [-10.72, -2.06, 7.53], [-3.61, 7.53, 7.42], [-8.31, -3.4, 7.42], [-9.54, -4.13, 9.63], [-9.53, -1.31, 9.63], [-2.38, 5.44, 9.63], [-8.34, -2.06, 11.79], [-10.68, -0.66, 11.79], [-1.24, 4.79, 11.8], [-1.2, 6.19, 13.99], [-3.64, 7.6, 13.97], [-8.27, -3.47, 13.98], [-9.54, -4.13, 16.12], [-9.53, -1.34, 16.21], [-2.45, 5.45, 16.16], [-8.31, -2.08, 18.38], [-10.66, -0.55, 18.41], [-1.37, 4.66, 18.22], [-3.57, 10.32, 7.53], [-3.61, -0.73, 7.42], [-10.69, 0.73, 7.42], [-2.38, 8.26, 9.63], [-2.38, 11.07, 9.63], [-4.77, 9.56, 9.63], [-10.73, 2.06, 11.79], [-1.14, -0.66, 11.79], [-3.63, 8.92, 11.8], [-3.57, 10.32, 13.96], [-3.63, -0.67, 13.95], [-10.67, 0.65, 13.96], [-2.37, 8.23, 16.12], [-2.31, 11.05, 16.06], [-4.72, 9.51, 16.11], [-10.67, 2.09, 18.24], [-1.15, -0.91, 18.09], [-3.5, 8.94, 18.41], [-1.04, 0.62, 30.98], [-4.36, 5.07, 30.68], [-7.46, -6.15, 30.55], [-9.86, -5.04, 30.4], [-7.02, 5.2, 30.3], [-7.16, -3.47, 30.0], [-4.1, 8.64, 30.07], [-4.42, -3.51, 29.86], [-2.18, 4.71, 29.77], [-9.7, -2.45, 29.45], [-8.9, 4.83, 28.88], [-5.49, 6.73, 28.7], [-8.26, 7.13, 28.38], [-1.44, 0.44, 28.33], [-2.82, -1.89, 28.08], [-8.54, -6.21, 28.04], [-1.12, 3.79, 27.77], [-5.58, -1.96, 27.69], [-8.05, -3.37, 27.43], [-6.54, 8.51, 27.38], [-4.25, 8.22, 26.85], [-0.77, 1.71, 26.42], [-8.87, 5.33, 26.39], [-11.29, 3.89, 26.06], [-6.23, 6.49, 26.04], [-5.98, -4.23, 25.78], [-2.1, -0.27, 25.71], [-3.45, -2.6, 25.42], [-8.53, -5.22, 25.36], [-1.75, 3.48, 25.05], [-7.92, -2.91, 25.02], [-5.93, -1.71, 24.54], [-5.1, 5.59, 24.1], [-0.54, 1.27, 24.01], [-4.54, 7.9, 23.71], [-9.48, 5.28, 23.64], [-9.74, -3.18, 23.35], [-7.01, 6.81, 23.26], [-6.7, -3.84, 23.1], [-2.93, 5.08, 23.28], [-4.2, -2.75, 22.81], [-1.53, 3.15, 22.58], [-8.63, -5.48, 22.38], [-8.78, 6.5, 21.65], [-4.97, 6.07, 21.52], [-7.33, 4.68, 20.73], [-1.04, 1.25, 21.36], [-4.64, 8.93, 20.9], [-10.03, 4.59, 20.88], [-9.95, -4.33, 20.44], [-7.09, 7.76, 20.61], [-7.29, -4.05, 20.37], [-4.31, -2.25, 20.46], [-2.84, 4.67, 20.77], [-0.11, -0.0, 19.76], [-2.24, 6.82, 30.98], [-3.17, -1.12, 30.68], [-8.66, 0.04, 30.55], [-11.05, 1.15, 30.4], [-5.83, -0.99, 30.3], [-8.35, 2.72, 30.0], [-2.91, 2.45, 30.07], [-5.62, 2.69, 29.86], [-3.37, 10.9, 29.77], [-10.89, 3.74, 29.45], [-7.71, -1.36, 28.88], [-4.3, 0.54, 28.7], [-7.07, 0.94, 28.38], [-2.63, 6.63, 28.33], [-4.01, 4.31, 28.08], [-9.73, -0.01, 28.04], [-2.31, 9.98, 27.77], [-6.77, 4.23, 27.69], [-9.25, 2.82, 27.43], [-5.34, 2.32, 27.38], [-3.06, 2.03, 26.85], [-1.96, 7.9, 26.42], [-7.68, -0.87, 26.39], [-10.1, -2.3, 26.06], [-5.04, 0.3, 26.04], [-7.17, 1.96, 25.78], [-3.29, 5.93, 25.71], [-4.64, 3.6, 25.42], [-9.72, 0.97, 25.36], [-2.98, 9.71, 25.07], [-9.13, 3.31, 24.99], [-7.07, 4.41, 24.6], [-3.92, -0.59, 24.13], [-1.78, 7.46, 24.05], [-3.3, 1.7, 23.59], [-8.4, -0.91, 23.74], [-11.02, 3.04, 23.4], [-5.98, 0.91, 23.56], [-8.1, 2.61, 22.92], [-1.84, -1.16, 22.97], [-5.26, 3.64, 22.66], [-2.81, 9.25, 22.65], [-9.99, 0.74, 22.43], [-7.72, 0.43, 21.94], [-4.38, -0.28, 21.85], [-6.54, -1.32, 20.67], [-2.47, 7.35, 21.26], [-3.46, 2.07, 20.62], [-9.03, -1.46, 21.1], [-2.14, 10.34, 20.74], [-6.11, 1.78, 20.93], [-8.75, 1.95, 20.33], [-5.02, 3.92, 20.25], [-2.42, -0.57, 20.2], [-1.23, 6.08, 19.83]], "relaxed_positions_A": [[-5.96, -2.06, 7.53], [-8.38, -0.73, 7.42], [-5.93, 8.99, 7.42], [-4.77, -4.13, 9.63], [-4.76, -1.31, 9.63], [-7.15, -2.82, 9.63], [-3.58, -2.06, 11.79], [-5.91, -0.66, 11.79], [-6.01, -3.46, 11.8], [-5.96, -2.07, 13.99], [-8.41, -0.67, 13.99], [-5.9, 8.91, 13.99], [-4.75, -4.12, 16.2], [-4.74, -1.3, 16.16], [-7.15, -2.82, 16.22], [-3.48, -2.13, 18.26], [-5.87, -0.65, 18.4], [-5.84, -3.28, 18.47], [-8.34, 2.06, 7.53], [-10.76, 3.4, 7.42], [-5.93, 0.73, 7.42], [-7.15, 0.0, 9.63], [-7.15, 2.82, 9.63], [-9.54, 1.31, 9.63], [-5.96, 2.06, 11.79], [-8.29, 3.47, 11.79], [-8.39, 0.67, 11.8], [-8.34, 2.06, 13.98], [-10.77, 3.48, 13.97], [-5.9, 0.65, 13.96], [-7.12, -0.01, 16.12], [-7.16, 2.84, 16.16], [-9.51, 1.28, 16.16], [-5.98, 2.07, 18.28], [-8.29, 3.54, 18.42], [-8.35, 0.59, 18.29], [-3.57, 2.06, 7.53], [-6.0, 3.4, 7.42], [-1.16, 0.73, 7.42], [-2.38, 0.0, 9.63], [-2.38, 2.82, 9.63], [-4.77, 1.31, 9.63], [-1.19, 2.06, 11.79], [-3.52, 3.47, 11.79], [-3.63, 0.67, 11.8], [-3.58, 2.06, 13.97], [-6.03, 3.47, 13.98], [-1.12, 0.66, 13.97], [-2.38, -0.01, 16.11], [-2.39, 2.8, 16.17], [-4.79, 1.3, 16.13], [-1.25, 1.94, 18.37], [-3.63, 3.42, 18.43], [-3.67, 0.71, 18.31], [-5.96, 6.19, 7.53], [-6.0, -4.85, 7.42], [-3.54, 4.86, 7.42], [-4.77, 4.13, 9.63], [-4.76, 6.95, 9.63], [-7.15, 5.44, 9.63], [-3.58, 6.19, 11.79], [-5.91, 7.59, 11.79], [-6.01, 4.79, 11.8], [-5.96, 6.19, 13.99], [-6.01, -4.78, 14.0], [-3.52, 4.78, 13.98], [-4.79, 4.12, 16.15], [-4.74, 6.91, 16.18], [-7.17, 5.45, 16.23], [-3.57, 6.15, 18.38], [-5.88, 7.42, 18.37], [-5.98, 4.85, 18.48], [-8.34, -6.19, 7.53], [-1.23, 3.4, 7.42], [-8.31, 4.86, 7.42], [-9.54, 4.13, 9.63], [-7.15, -5.44, 9.63], [-9.54, -6.95, 9.63], [-8.34, 6.19, 11.79], [-8.29, -4.79, 11.79], [-10.78, 4.79, 11.8], [-8.33, -6.19, 14.0], [-1.26, 3.47, 13.99], [-8.28, 4.8, 13.99], [-9.53, 4.13, 16.17], [-7.12, -5.41, 16.23], [-9.56, -6.95, 16.18], [-8.36, 6.28, 18.48], [-8.48, -4.96, 18.39], [-10.65, 4.96, 18.37], [-10.72, -2.06, 7.53], [-3.61, 7.53, 7.42], [-8.31, -3.4, 7.42], [-9.54, -4.13, 9.63], [-9.53, -1.31, 9.63], [-2.38, 5.44, 9.63], [-8.34, -2.06, 11.79], [-10.68, -0.66, 11.79], [-1.24, 4.79, 11.8], [-1.19, 6.19, 14.0], [-3.64, 7.59, 13.98], [-8.27, -3.47, 14.0], [-9.53, -4.14, 16.16], [-9.52, -1.35, 16.23], [-2.41, 5.44, 16.18], [-8.31, -2.09, 18.43], [-10.66, -0.54, 18.46], [-1.37, 4.62, 18.29], [-3.57, 10.32, 7.53], [-3.61, -0.73, 7.42], [-10.69, 0.73, 7.42], [-2.38, 8.26, 9.63], [-2.38, 11.07, 9.63], [-4.77, 9.56, 9.63], [-10.73, 2.06, 11.79], [-1.14, -0.66, 11.79], [-3.63, 8.92, 11.8], [-3.56, 10.32, 13.96], [-3.64, -0.66, 13.97], [-10.66, 0.65, 13.98], [-2.35, 8.22, 16.16], [-2.32, 11.05, 16.11], [-4.72, 9.51, 16.13], [-10.67, 2.1, 18.28], [-1.16, -0.96, 18.17], [-3.49, 8.93, 18.51], [-1.07, 0.67, 31.09], [-4.39, 5.11, 30.8], [-7.49, -6.11, 30.67], [-9.89, -4.99, 30.52], [-7.05, 5.25, 30.42], [-7.19, -3.43, 30.12], [-4.13, 8.69, 30.19], [-4.45, -3.46, 29.98], [-2.21, 4.75, 29.89], [-9.73, -2.41, 29.56], [-8.93, 4.87, 29.0], [-5.52, 6.78, 28.82], [-8.29, 7.17, 28.49], [-1.47, 0.48, 28.45], [-2.85, -1.84, 28.2], [-8.57, -6.16, 28.15], [-1.15, 3.84, 27.89], [-5.61, -1.91, 27.81], [-8.08, -3.33, 27.54], [-6.56, 8.56, 27.5], [-4.28, 8.26, 26.96], [-0.8, 1.75, 26.54], [-8.9, 5.37, 26.51], [-11.32, 3.94, 26.18], [-6.26, 6.54, 26.15], [-6.01, -4.18, 25.9], [-2.13, -0.22, 25.83], [-3.48, -2.55, 25.54], [-8.56, -5.18, 25.48], [-1.77, 3.51, 25.17], [-7.95, -2.85, 25.14], [-5.96, -1.68, 24.62], [-5.13, 5.64, 24.21], [-0.56, 1.32, 24.11], [-4.56, 7.96, 23.78], [-9.49, 5.35, 23.75], [-9.78, -3.15, 23.49], [-7.0, 6.84, 23.32], [-6.72, -3.81, 23.2], [-2.97, 5.11, 23.35], [-4.26, -2.71, 22.87], [-1.54, 3.18, 22.67], [-8.65, -5.42, 22.47], [-8.79, 6.55, 21.76], [-4.95, 6.08, 21.6], [-7.32, 4.71, 20.8], [-1.02, 1.28, 21.43], [-4.68, 9.02, 21.02], [-10.02, 4.67, 20.9], [-9.93, -4.26, 20.51], [-7.05, 7.77, 20.62], [-7.24, -4.06, 20.38], [-4.38, -2.2, 20.49], [-2.84, 4.7, 20.83], [-0.11, 0.02, 19.8], [-2.26, 6.86, 31.09], [-3.2, -1.08, 30.8], [-8.68, 0.08, 30.67], [-11.08, 1.2, 30.52], [-5.86, -0.94, 30.42], [-8.38, 2.77, 30.12], [-2.94, 2.5, 30.19], [-5.64, 2.73, 29.98], [-3.4, 10.94, 29.89], [-10.92, 3.78, 29.56], [-7.74, -1.32, 29.0], [-4.33, 0.59, 28.82], [-7.1, 0.98, 28.49], [-2.66, 6.67, 28.45], [-4.04, 4.35, 28.2], [-9.76, 0.03, 28.15], [-2.34, 10.03, 27.89], [-6.8, 4.28, 27.81], [-9.28, 2.86, 27.54], [-5.37, 2.37, 27.5], [-3.09, 2.07, 26.96], [-1.99, 7.94, 26.54], [-7.71, -0.82, 26.51], [-10.13, -2.26, 26.18], [-5.07, 0.34, 26.15], [-7.2, 2.01, 25.9], [-3.32, 5.97, 25.83], [-4.67, 3.64, 25.54], [-9.75, 1.01, 25.48], [-3.0, 9.73, 25.17], [-9.15, 3.37, 25.13], [-7.09, 4.45, 24.67], [-3.94, -0.56, 24.23], [-1.81, 7.51, 24.13], [-3.32, 1.75, 23.67], [-8.43, -0.85, 23.84], [-11.04, 3.07, 23.5], [-5.98, 0.95, 23.63], [-8.12, 2.67, 22.99], [-1.88, -1.15, 23.07], [-5.31, 3.68, 22.74], [-2.81, 9.3, 22.75], [-10.01, 0.8, 22.49], [-7.75, 0.48, 22.04], [-4.37, -0.24, 21.91], [-6.58, -1.23, 20.72], [-2.49, 7.42, 21.24], [-3.46, 2.11, 20.69], [-9.09, -1.31, 21.09], [-2.15, 10.38, 20.79], [-6.14, 1.82, 20.98], [-8.76, 1.97, 20.36], [-5.01, 3.95, 20.31], [-2.43, -0.55, 20.25], [-1.23, 6.09, 19.86]], "largest_force_eV_per_A": 0.038}, "notes_on_the_results": {"warnings": ["Alone, the slab of Co₂Al₉ has rearranged, moving an atom of Co by 2.2 Å. Its bare levels are that slab's, and the work is measured against it.", "The joined cell is the search's own, and wasn't started again from the lower bare film, so it may not be the lowest. A lower one would have a higher work, and could have another line-up and dipole.", "The comparison with measurements had each search's own bare slabs and joined cell, so it doesn't test a work that is found this way."]}, "run_times": ["structure search with the learned potential PET-MAD and D3 (236 atoms): 1,310 s on 16 vCPUs (AMD EPYC).", "r²SCAN+rVV10 relaxation of a slab in our DFT code, 7 runs (110 to 236 atoms): 81 to 874 s each on 16 vCPUs (AMD EPYC, Intel Xeon).", "r²SCAN+rVV10 single point of a slab in our DFT code, 3 runs (236 atoms): 231 to 351 s each on 60 vCPUs (AMD EPYC, Intel Xeon).", "r²SCAN+rVV10 single point of a slab in our DFT code, 4 runs (110 to 126 atoms): 66 to 225 s each on 16 vCPUs (AMD EPYC, Intel Xeon).", "r²SCAN+rVV10 relaxation of the film that starts from the table's slab in our DFT code (110 atoms): 253 s on 16 vCPUs (Intel Xeon).", "r²SCAN+rVV10 single point of the film that starts from the table's slab in our DFT code (110 atoms): 120 s on 16 vCPUs (Intel Xeon)."]}